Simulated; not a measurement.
{"film": "amorphous In–Ga–Zn oxide (In:Ga:Zn = 2:1:2)", "defect": "one added H", "method": "Plane-wave PAW DFT in VASP 6.6.1, with the potentials In_d, Ga_d_GW, Zn, O and H, at 450 eV, in a periodic amorphous cell of about 72 metal atoms, made self-consistent at the one k-point (¼, ¼, ¼). Each run begins with a rough one in PBEsol, which in a charged cell gives a BRMIX warning, as it starts from neutral atoms. Every run is a single point at a structure that r²SCAN relaxed in our DFT code, in a cell that a learned potential had quenched. A defect's structure is a minimum from a search about one site. It needn't be the lowest there, nor its charge the stable one. The cell has one defect for about 100 O, and a uniform background cancels any charge. Its O are matched to the perfect film's by the least movement, which also names any vacant site, and a distance from the defect is from the nearest of that site and its H. The O K edge is the absorption of X-rays by one O's 1s electron, in the dipole approximation, as the mean of three polarisations. The cell is made self-consistent, without spin, with a whole 1s electron or half of one taken from that O and from the cell, in the meta-GGA r²SCAN or LAK. With that density held, the empty levels are found at four special k-points. A line's energy is its level, plus the cost in total energy of the whole hole in the same functional, plus one constant for each method, which puts crystalline ZnO's highest peak at 537.6 eV, the median of seven published spectra, which span 1.1 eV. Lines are Gaussians, 1 eV wide at half height, and there are no vibrations or excitations of a second electron. Everything is for 528 to 548 eV. The edge is where the cross-section first reaches 0.25 Mb, the mean energy is weighted by it, and a peak is a maximum that stands out by 3% of the highest. An initial-state shift is the depth of r²SCAN's 1s level with no hole, less the mean in the perfect cell. For that, the levels of the half of the atoms that lie furthest from the defect are aligned with the perfect cell's. The O is the hydroxyl's, or at a vacancy the one within 4 Å whose level the vacancy changes most, up or down. It's compared with the O at the same site of the perfect film. A film's spectrum would be the mean over all its O. The initial-state shifts aren't corrected for the charged defect's periodic images or background. In, Ga and Zn count as bonded to O within 2.65, 2.35 and 2.5 Å, and to H within 2.45, 2.2 and 2.25, and H to O within 1.3.", "film's_making": "The film is modelled by 7 cubic, periodic and stoichiometric cells of 161 atoms, with no surface and no hydrogen of their own. A learned potential cooled each from a melt, at 10 K/ps from 1,900 to 700 K, at no pressure. 1 more of this film's cells was dropped for beginning to crystallise. r²SCAN relaxed the cells to zero pressure, though a cube keeps a shear stress of about 1 GPa, and aged them: it put a vacancy (neutral, and +2) or a proton at each O, or a hydride beside each metal atom, relaxed, undid that and relaxed again, and kept any form that was over 0.04 eV lower with no O–O or metal–metal bond. A wider search can still find lower ones. A sputtered or ALD film isn't made so, and its structure may differ.", "known_errors": "At three sites in r²SCAN with a whole hole, a 3×3×3 mesh in place of the four k-points changed the cross-section by 1% on average, and moved the edge and peaks by at most 0.1 eV, though a faint peak can come or go. No larger cell was tried, and no second code has repeated a spectrum.", "lab_check": "Six measured peaks of crystalline β-Ga₂O₃, In₂O₃ and Mg(OH)₂ were compared with our nearest ones. On the scale that we had fixed beforehand, from the highest peaks of ZnO and MgO, r²SCAN's with a whole hole were 1.0 eV off on average, or 30% of the peaks' spacing, which misses our bar of 15%. That matched different peaks of MgO, so after seeing the spectra we set the scale here on ZnO alone. On it the miss is 0.5 eV (15%) with a whole hole in either functional, which is no fresh test. Half a hole does as well on the oxides, but gives no separate first peak in the hydroxide. The heights weren't checked, and we found no measured spectrum of a film like these or of a defect.", "series": "O K edges: added H atoms in amorphous In–Ga–Zn oxide (In:Ga:Zn = 2:1:2)", "cell": {"name": "cell 4, site 157", "atoms_with_no_defect": "In28 Ga14 Zn28 O91", "side_Å": 12.72, "film's_density_g/cm³": 6.03}, "charge": "+1", "hydrogen_is": "a hydroxyl", "atoms_within_4_Å_of_the_defect_or_described_below,_by_their_numbers_in_this_cell,_xyz_in_Å": "H 161: 0.00 0.00 0.00; O 145: 0.97 0.14 -0.18; O 87: -1.71 0.16 0.60; In 18: 0.82 2.05 1.16; Ga 29: -2.42 -1.20 -0.42; In 26: 2.22 -0.75 1.41; O 81: -0.73 2.73 -0.12; O 117: 0.93 0.62 2.63; In 10: 1.59 -0.20 -2.38; Ga 32: 0.38 -2.85 -0.54; O 149: -1.36 -2.68 -0.12; Ga 41: -2.45 1.76 -0.04; O 109: 1.12 -2.64 1.22; O 82: 1.35 -2.29 -1.96; O 75: 1.33 1.91 -2.54; O 102: -2.19 1.77 -2.09; O 134: -0.42 -0.40 -3.47; O 157: -2.87 -0.91 -2.10; Zn 61: -0.62 -2.97 2.24; In 19: -0.35 3.05 -2.22; Zn 57: -2.97 -0.88 2.27; Zn 47: -0.63 0.16 3.81; O 156: 3.62 1.09 0.98; O 150: -1.43 -1.57 3.31", "O": "atom 145", "is": "a hydroxyl's O", "neighbours_(and_how_many_O_each_metal_has)": "In at 2.21 Å (6 O), In at 2.32 Å (6 O), In at 2.34 Å (5 O); H at 0.993 Å", "from_the_defect_Å": 0.99, "in_the_perfect_film": "In at 2.14 Å (5 O), In at 2.15 Å (6 O), In at 2.18 Å (6 O), Ga at 2.28 Å (5 O)", "moved_from_there_Å": 0.5, "initial-state_shift_in_r²SCAN_eV": 1.0, "of_which_the_change_from_the_perfect_film_eV": 0.93, "absorption_in_the_perfect_film": {"cross-section_in_Mb_at_every_0.5_eV_from_528_eV": {"r²SCAN, whole hole": "0.00 0.00 0.00 0.00 0.00 0.02 0.06 0.17 0.37 0.72 1.01 1.03 1.01 0.88 0.72 0.74 0.80 0.74 0.70 0.69 0.61 0.58 0.61 0.64 0.59 0.54 0.51 0.45 0.36 0.31 0.28 0.25 0.23 0.25 0.28 0.31 0.33 0.33 0.31 0.30 0.29", "r²SCAN, half a hole": "0.00 0.00 0.00 0.00 0.02 0.05 0.12 0.22 0.44 0.74 0.88 0.99 1.09 0.97 0.88 0.95 0.94 0.89 0.89 0.83 0.75 0.75 0.82 0.82 0.75 0.73 0.70 0.59 0.47 0.39 0.33 0.29 0.29 0.30 0.33 0.37 0.37 0.35 0.33 0.32 0.31", "LAK, whole hole": "0.00 0.00 0.00 0.00 0.00 0.02 0.07 0.18 0.37 0.71 0.98 1.01 1.01 0.90 0.74 0.74 0.78 0.70 0.67 0.66 0.58 0.54 0.57 0.60 0.57 0.51 0.49 0.45 0.37 0.32 0.29 0.25 0.24 0.25 0.28 0.31 0.32 0.31 0.30 0.29 0.29"}, "peaks_in_eV_(and_Mb)": {"r²SCAN, whole hole": "533.2 (1.04), 536.0 (0.80), 539.4 (0.64), 546.1 (0.33)", "r²SCAN, half a hole": "534.0 (1.09), 535.7 (0.96), 539.2 (0.83), 545.7 (0.38)", "LAK, whole hole": "533.2 (1.01), 535.9 (0.79), 539.5 (0.60), 546.1 (0.32)"}, "edge_eV": {"r²SCAN, whole hole": 531.73, "r²SCAN, half a hole": 531.58, "LAK, whole hole": 531.72}, "mean_energy_eV": {"r²SCAN, whole hole": 538.03, "r²SCAN, half a hole": 538.17, "LAK, whole hole": 538.02}}, "absorption_with_the_defect": {"cross-section_in_Mb_at_every_0.5_eV_from_528_eV": {"r²SCAN, whole hole": "0.00 0.00 0.00 0.00 0.00 0.00 0.00 0.00 0.01 0.04 0.15 0.37 0.70 0.97 0.99 0.89 0.74 0.71 0.79 0.97 1.16 1.29 1.23 1.09 0.96 0.70 0.52 0.46 0.45 0.41 0.34 0.30 0.31 0.32 0.29 0.27 0.30 0.34 0.34 0.33 0.33", "r²SCAN, half a hole": "0.00 0.00 0.00 0.00 0.00 0.00 0.00 0.01 0.03 0.09 0.19 0.39 0.69 0.86 0.86 0.70 0.56 0.59 0.69 0.82 0.97 1.11 1.11 1.20 1.40 1.36 1.07 0.87 0.74 0.58 0.45 0.42 0.43 0.40 0.36 0.37 0.40 0.39 0.37 0.37 0.38", "LAK, whole hole": "0.00 0.00 0.00 0.00 0.00 0.00 0.00 0.00 0.01 0.04 0.12 0.32 0.63 0.95 1.04 0.96 0.82 0.75 0.79 0.95 1.11 1.23 1.20 1.05 0.91 0.70 0.51 0.45 0.43 0.41 0.36 0.31 0.31 0.32 0.30 0.27 0.28 0.32 0.34 0.33 0.32"}, "peaks_in_eV_(and_Mb)": {"r²SCAN, whole hole": "534.7 (1.01), 538.6 (1.30)", "r²SCAN, half a hole": "534.7 (0.88), 540.2 (1.43)", "LAK, whole hole": "534.9 (1.04), 538.6 (1.24)"}, "edge_eV": {"r²SCAN, whole hole": 533.27, "r²SCAN, half a hole": 533.18, "LAK, whole hole": 533.35}, "mean_energy_eV": {"r²SCAN, whole hole": 539.09, "r²SCAN, half a hole": 539.68, "LAK, whole hole": 539.09}}, "change_from_the_perfect_film_eV": {"edge": {"r²SCAN, whole hole": 1.54, "r²SCAN, half a hole": 1.6, "LAK, whole hole": 1.63}, "mean energy": {"r²SCAN, whole hole": 1.06, "r²SCAN, half a hole": 1.51, "LAK, whole hole": 1.08}}, "run_times": ["r²SCAN ground state, with core levels and field gradients, in VASP, 2 runs (161 to 162 atoms): 602 to 863 s each on 16 vCPUs (AMD EPYC, Intel Xeon).", "r²SCAN single point with a core hole, and its absorption at that density, in VASP, 2 runs (161 to 162 atoms): 1,816 to 2,177 s each on 16 vCPUs (AMD EPYC, Intel Xeon).", "r²SCAN single point with half a core hole, and its absorption at that density, in VASP, 2 runs (161 to 162 atoms): 2,359 to 2,587 s each on 16 vCPUs (AMD EPYC, Intel Xeon).", "LAK single point with a core hole, and its absorption at that density, in VASP, 2 runs (161 to 162 atoms): 1,719 to 2,085 s each on 16 vCPUs (AMD EPYC, Intel Xeon).", "LAK ground state, with core levels and field gradients, in VASP, 2 runs (161 to 162 atoms): 782 to 984 s each on 16 vCPUs (AMD EPYC, Intel Xeon)."]}